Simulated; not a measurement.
{"title": "Selective deposition: a molecule's loss from a full layer of pyrrole on bare TiN(100), by H₂ [hydrogen]", "notation": "A star marks what is bound to the surface. Where an atom or a bond is called the face's, it may be the layer's.", "scope": "Only a few sorts of loss were searched, and “the by-product” is whatever leaves the layer. The co-reactant has to react within the layer. Any that splits elsewhere on the metal and diffuses in is left out. No other isomer of what leaves was searched.", "series": [{"series": "Selective deposition: a molecule's loss from a layer of pyrrole on each surface, by H₂ [hydrogen]", "what_changes": "the surface"}, {"series": "Selective deposition: a molecule's loss from a layer of each inhibitor on bare TiN(100), by H₂ [hydrogen]", "what_changes": "the inhibitor"}, {"series": "Selective deposition: a molecule's loss from a layer of pyrrole on bare TiN(100), by each co-reactant", "what_changes": "the co-reactant"}], "method": {"slab": "The slab was cut from the bulk crystal, with 4 atomic layers. The lowest 2 are held at the bulk's places. Its pattern was then repeated in a wider cell. It carries a layer of C₄H₄N from pyrrole, held by N–Ti bonds (pyrrole → C₄H₄N* + ½ H₂), with 7 in the cell, or 3.9 per nm². Learned potentials proposed that packing, and it's full by our own criterion. For each sort of loss up to three molecules were tried, from the half that the potential finds better held (or the nearest pairs, for a disulfide), and the easiest is given. A weaker one may go sooner, and the last ones later. For this record DFT relaxed all but the 80 held atoms of the slab's 223 (Ti₈₀C₂₈H₂₈N₈₇), in a periodic cell of 13.36 by 13.36 Å at 90° (1.78 nm²) that is 27.5 Å high.", "dft": "Plane-wave PAW DFT, with a cutoff of 510 eV (around which the plane waves fade out), a 2×2 mesh of k-points shifted from Γ by 0.5 and 0.5 of a step, Gaussian smearing of 0.2 eV and a dipole correction. Each gas is one molecule in a box, at the same cutoff. Structures were converged on r²SCAN+rVV10's own forces, to 0.03 eV/Å unless a doubt says otherwise, by our optimiser, in which a learned potential only chooses the next point. Each energy is then a single point with a search for lower electronic states, magnetic ones included. The values in optB88-vdW, rev-vdW-DF2 and RPBE are such single points on r²SCAN+rVV10's structures, and not those methods' own minima or saddles. RPBE has no dispersion term, so can put a state that dispersion binds, as it does a large adsorbed molecule, far too high.", "search_for_poses": "The bound state is the lowest unreacted one that the searches for reactions met, so only places near the reacting sites were tried.", "search_for_reactions": "The sorts of reaction were chosen by rule, from the molecule's groups and the face's sites. Each was searched with the potential PET-MAD (PET-MAD-S 1.6, learned from r²SCAN without spin), with D3(BJ) added, from many docked starts at a few sites of each kind, by climbing from half-made bonds and by driving them. DFT followed the likeliest paths of the likeliest sorts, going by their tops and by how firmly their products are held. A product is its own path's, and a lower one may lie at another site. A saddle has a negative curvature in DFT, and was followed down on both sides. No barrier was searched for between the gas, the bound state and a path's own start. A lower path, or another reaction altogether, may exist.", "warnings": "The optimiser's points go through the program's interface for dynamics, which can warn of a trajectory's energy whenever the search jumps to an unrelated structure. A real change of electronic state at a given structure shows against its single point, and is then listed as a doubt.", "states": "All of these are r²SCAN+rVV10's, unless a key names another method. An atom's number is its place in the cell, and a bonded neighbour is any atom within about 1.3 times the sum of the covalent radii, which at a saddle can be a mere contact. Energies count from the surface before the step, with any arriving gas far away. An imaginary wavenumber is from DFT's curvature along a direction that the optimiser's model gave, so its size is a lower limit. Where a molecule has no bound empty level, its LUMO is a state of its box. A d band's centre is taken from 10 eV below the Fermi level to 5 eV above. The dipole is the whole cell's, and is positive where its positive end is on top. Lists of vibrations hold the other atoms still, and so can give a smaller imaginary one. Positions are those of the molecule and the atoms that hold it, with the vacuum along +z."}, "known_errors": ["This method's transition states missed our check against measurements: r²SCAN+rVV10 put 18 of 19, mostly of small molecules on silicon and metals, lower against the gas than experiments do, and was off by 0.38 eV on average (76% of their mean size, or 3.7 decades in a rate at 250 °C), and rev-vdW-DF2 by 0.30 eV (59%). A second check judged r²SCAN+rVV10's mean errors by pass marks that we fixed beforehand. Its measurements are mostly of small molecules, and its desorptions mostly of weakly bound ones, near 200 K. The 55 free-energy barriers to desorption from metals were 22% off, mostly too high, which passes, but is no better than guessing one value for all (rev-vdW-DF2 was 30% off, mostly too low, and misses). Without Au and Ag r²SCAN+rVV10's error is 32%, which would miss. The 31 on bare oxides and graphite were 18% off, which passes (rev-vdW-DF2 was 29% off, and misses). The 20 prefactors of desorption were 1.5 decades off, mostly too high, which only just passes, but is no better than guessing one value for all. The 16 free-energy barriers to a first reaction on metals were 26% off, mostly too low, which misses (rev-vdW-DF2 was 26% off, mostly too low, and misses). The 14 free-energy barriers to a layer's decomposition on metals were 51% off, mostly too high, which misses, and is no better than guessing one value for all (rev-vdW-DF2 was 50% off, and misses). The worst was four times too high, in a perfect layer that left its fragments no free site, and 3 more layers gave no value. The 10 chances that a precursor reacts at a collision were 4.2 decades off, too high in 8, which misses, and is no better than guessing one value for all (rev-vdW-DF2 was 4.0 decades off, too high in 8, and misses). About half of those references are our estimates from the dose that saturates a face, whereas the calculation is for its best site. The 12 chances that H₂ or CH₄ reacts at a collision with a metal were 1.6 decades off, too high in 12, which passes (rev-vdW-DF2 was 1.0 decades off, too high in 10, and passes). The 43 full layers' densities were 27% off, which misses. On metals the outcome was right for 42 of 43 molecules that react on heating, and 18 of 27 that leave whole, which misses. Another 5 of its slowest cases hadn't ended. No rate was checked for a precursor of Mo, Ru or Hf, on a native oxide, or for any precursor on a layer.", "Outside the rates, energies are electronic ones, extrapolated to no smearing, with no zero-point, thermal or entropy terms and no spin–orbit coupling. They hold for this slab and coverage, and the slab's size wasn't varied for this case.", "The layer is one small, perfect patch, and its neighbours' rearranging adds noise to every energy. A molecule beside a gap, a step or an earlier loss may go much sooner. One that has made further bonds to the face or to its neighbours, which this layer leaves out, may go much later.", "These are calculated steps on ideal slabs, and no forecast of whether or where a film grows, even where the methods agree. A rule that we built on such steps called 22 of 50 published cases of selective deposition rightly (44%), where always saying “no selectivity” gets 25."], "doubts": ["Some of these results are doubtful; see the notes after them."], "binding": {"value": {"quantity": "adsorption energy, which is negative where it binds. With its sign turned it's the barrier to desorption, if none lies in the way of adsorption", "eV": {"r²SCAN+rVV10": -0.15, "optB88-vdW": -0.12, "rev-vdW-DF2": -0.1, "RPBE": 0.23}, "agreement": "The slab's 3 methods with dispersion agree on the sign, and span 0.05 eV, or 33% of r²SCAN+rVV10's value. RPBE, without dispersion, has the opposite sign to r²SCAN+rVV10."}, "held_by": "no bond or hydrogen bond, going by distances", "shortest_distances_Å": {"its H to the face's Ti": 2.12}, "its_most_stretched_bond": "H–H, by 3%", "states": {"the surface alone": {"bonded_neighbours_Å": {"Ti129": "N109 2.01, N147 2.08, N159 2.11, N160 2.12, N153 2.13"}, "bader_charges_e": {"Ti129": 1.88}, "work_function_eV": 4.45, "d_band_centres_from_the_fermi_level_eV": {"Ti129": 0.6}, "dipole_e_Å": -1.92}, "the free molecule": {"bonded_neighbours_Å": {"H224": "H225 0.74", "H225": "H224 0.74"}, "bader_charges_e": {"H224": 0.0, "H225": 0.0}, "homo_lumo_gap_eV": {"r²SCAN+rVV10": 10.91}}, "the bound molecule": {"bonded_neighbours_Å": {"Ti129": "N109 2.05, N159 2.11, N160 2.11, N147 2.13, N153 2.14, H224 2.12, H225 2.14", "H224": "H225 0.77, Ti129 2.12", "H225": "H224 0.77, Ti129 2.14"}, "bader_charges_e": {"Ti129": 1.87, "H224": -0.01, "H225": -0.01, "sum over the atoms from the gas": -0.01}, "work_function_eV": 4.47, "dipole_e_Å": -1.94}}, "vibrations": {"method": "r²SCAN+rVV10, harmonic, with imaginary wavenumbers written as negative", "moving_atoms": "H2", "zero_point_energy_less_the_reactants_eV": 0.15, "wavenumbers_per_cm": [4021, 924, 665, 501, 435, 280]}, "positions_Å": "N109 2.67 8.02 10.23; Ti129 2.66 8.03 12.28; N147 2.01 6.00 12.34; N153 4.68 7.33 12.36; N159 0.66 8.71 12.30; N160 3.34 10.03 12.33; H224 2.54 8.54 14.34; H225 2.36 7.80 14.39"}, "reactions": [{"sort": "the group's replacement by the co-reactant", "equation": "C₄H₄N* + H₂ → pyrrole + H*", "reacting_bonds": {"where_the_path's_search_began": "at a Ti atom bonded to six N, for the second molecule that was tried", "bonds_to_form": ["H225–N209"], "bonds_to_break": ["H224–H225"], "pairs_that_the_search_drew_together": ["H224–Ti128"], "bonds_free_to_break_or_stay": ["N209–Ti128", "C210–Ti134"]}, "outcome": "One saddle was found on the path. Another proposed path has a saddle 0.15 eV lower in r²SCAN+rVV10, but was passed over, as its product was poorer or its other stages higher or not found.", "values": [{"quantity": "barrier, from the bound molecule to the highest saddle", "eV": {"r²SCAN+rVV10": 0.89, "optB88-vdW": 0.91, "rev-vdW-DF2": 0.89, "RPBE": 1.25}, "agreement": "The slab's 3 methods with dispersion span 0.02 eV, or 2% of r²SCAN+rVV10's value."}, {"quantity": "energy of the highest saddle, from the reactants apart", "eV": {"r²SCAN+rVV10": 0.74, "optB88-vdW": 0.79, "rev-vdW-DF2": 0.79, "RPBE": 1.48}, "agreement": "The slab's 3 methods with dispersion agree on the sign, and span 0.05 eV, or 7% of r²SCAN+rVV10's value. RPBE, without dispersion, has the same sign as r²SCAN+rVV10."}, {"quantity": "reaction energy with all the products on the surface, from the reactants apart", "eV": {"r²SCAN+rVV10": 0.18, "optB88-vdW": 0.27, "rev-vdW-DF2": 0.25, "RPBE": 0.83}, "agreement": "The slab's 3 methods with dispersion agree on the sign, and span 0.09 eV, or 50% of r²SCAN+rVV10's value. RPBE, without dispersion, has the same sign as r²SCAN+rVV10."}, {"quantity": "reaction energy with the by-product in the gas, from the reactants apart", "eV": {"r²SCAN+rVV10": 1.05, "optB88-vdW": 1.14, "rev-vdW-DF2": 0.96, "RPBE": 0.08}, "agreement": "The slab's 3 methods with dispersion agree on the sign, and span 0.18 eV, or 17% of r²SCAN+rVV10's value. RPBE, without dispersion, has the same sign as r²SCAN+rVV10."}, {"quantity": "desorption energy of the by-product, which includes the surface's relaxation afterwards, with no barrier searched for", "eV": {"r²SCAN+rVV10": 0.88, "optB88-vdW": 0.86, "rev-vdW-DF2": 0.7, "RPBE": -0.75}, "agreement": "The slab's 3 methods with dispersion agree on the sign, and span 0.18 eV, or 20% of r²SCAN+rVV10's value. RPBE, without dispersion, has the opposite sign to r²SCAN+rVV10."}], "states": [{"state": "the path's start", "is": "a minimum", "energy_eV": -0.07, "lengths_Å": {"H225–N209": 2.86, "H224–H225": 0.74, "H224–Ti128": 5.24, "N209–Ti128": 2.1, "C210–Ti134": 2.58}}, {"state": "the saddle", "is": "a saddle", "energy_eV": 0.74, "lengths_Å": {"H225–N209": 1.92, "H224–H225": 0.77, "H224–Ti128": 2.27, "N209–Ti128": 2.78, "C210–Ti134": 2.59}, "angles_deg": {"H224–H225–N209": 164, "Ti128–N209–H225": 54}, "imaginary_wavenumber_per_cm": 94, "bonded_neighbours_Å": {"Ti128": "N159 2.09, N108 2.10, N146 2.11, N158 2.13, N147 2.13", "Ti134": "N114 2.07, N147 2.08, N151 2.10, N146 2.12, N152 2.13, C210 2.59", "N209": "C208 1.34, C210 1.37", "C210": "H214 1.08, N209 1.37, C206 1.40, Ti134 2.59", "H224": "H225 0.77", "H225": "H224 0.77"}, "bader_charges_e": {"Ti128": 1.94, "Ti134": 1.9, "N209": -1.24, "C210": 0.26, "H224": -0.12, "H225": 0.09}, "work_function_eV": 4.41, "dipole_e_Å": -1.89, "other_bonds_since_the_reactants": "Ti135–C207 formed"}, {"state": "the path's end", "is": "a minimum", "energy_eV": 0.18, "lengths_Å": {"H225–N209": 1.02, "H224–H225": 1.77, "H224–Ti128": 1.74, "N209–Ti128": 3.44, "C210–Ti134": 2.98}, "bonded_neighbours_Å": {"Ti128": "H224 1.74, N159 2.10, N158 2.11, N146 2.11, N147 2.12, N108 2.18", "Ti134": "N114 2.04, N147 2.09, N151 2.10, N146 2.12, N152 2.12", "N209": "H225 1.02, C208 1.35, C210 1.37", "C210": "H214 1.08, N209 1.37, C206 1.38", "H224": "Ti128 1.74", "H225": "N209 1.02"}, "bader_charges_e": {"Ti128": 1.92, "Ti134": 1.89, "N209": -1.33, "C210": 0.35, "H224": -0.5, "H225": 0.48}, "work_function_eV": 4.29, "dipole_e_Å": -1.77, "other_bonds_since_the_reactants": "Ti135–C207 formed"}, {"state": "the surface after the step", "is": "a minimum", "lengths_Å": {"H224–Ti128": 1.73}, "bonded_neighbours_Å": {"Ti128": "H224 1.73, N147 2.10, N146 2.10, N159 2.11, N158 2.13, N108 2.22", "Ti134": "N114 2.01, N151 2.07, N152 2.10, N146 2.11, N147 2.11", "H224": "Ti128 1.73"}, "bader_charges_e": {"Ti128": 1.93, "Ti134": 1.89, "H224": -0.48}, "work_function_eV": 4.39, "dipole_e_Å": -1.86, "other_bonds_since_the_reactants": "Ti123–C183 formed"}, {"state": "the leaving gas", "is": "a molecule of C₄H₅N", "lengths_Å": {"H225–N209": 1.0}, "bonded_neighbours_Å": {"N209": "H225 1.00, C208 1.37, C210 1.37", "C210": "H214 1.08, N209 1.37, C206 1.37", "H225": "N209 1.00"}, "bader_charges_e": {"N209": -1.3, "C210": 0.39, "H225": 0.42}, "homo_lumo_gap_eV": {"r²SCAN+rVV10": 5.08}}], "vibrations_at_its_top": {"method": "r²SCAN+rVV10, harmonic, with imaginary wavenumbers written as negative", "moving_atoms": "C4H7N", "zero_point_energy_less_the_reactants_eV": 0.13, "wavenumbers_per_cm": [3943, 3235, 3195, 3192, 3133, 3090, 1453, 1434, 1360, 1321, 1235, 1153, 1118, 1093, 1035, 1031, 971, 915, 901, 886, 871, 795, 761, 754, 690, 669, 624, 592, 429, 298, 242, 207, 180, 112, 99, -72]}, "positions_Å": {"the saddle": "N108 0.00 6.68 10.28; N114 1.34 4.01 10.25; Ti128 0.01 6.68 12.38; Ti134 1.35 4.04 12.32; Ti135 4.02 5.34 12.34; N146 -0.67 4.68 12.41; N147 2.02 6.00 12.20; N151 0.70 2.04 12.28; N152 3.35 3.32 12.30; N158 -2.01 7.36 12.29; N159 0.67 8.66 12.31; C206 2.73 4.37 14.88; C207 3.54 5.54 14.84; C208 2.62 6.61 14.81; N209 1.35 6.18 14.76; C210 1.41 4.81 14.79; H211 3.08 3.36 15.03; H212 4.59 5.57 15.07; H213 2.84 7.68 14.88; H214 0.51 4.21 14.90; H224 -0.96 7.42 14.31; H225 -0.32 7.10 14.58", "the surface after the step": "N108 0.00 6.68 10.23; N114 1.34 4.01 10.25; Ti128 0.02 6.65 12.45; Ti134 1.33 4.01 12.25; N146 -0.67 4.67 12.33; N147 2.02 6.01 12.37; N151 0.69 2.04 12.19; N152 3.32 3.35 12.32; N158 -1.98 7.36 12.32; N159 0.67 8.65 12.28; H224 -0.06 6.42 14.17"}}], "rates": {"about": "Rates are by transition-state theory, from each named method's energies on r²SCAN+rVV10's structures, with a value for each temperature. The spread is the range of the methods' logarithms. rev-vdW-DF2 and optB88-vdW are close kin, so their agreement shows little. Gases are ideal, with their translation, rigid rotation, symmetry number and spin. Calculated vibrations are r²SCAN+rVV10's harmonic ones, of the whole molecule and of the surface's light atoms that it engages. A small imaginary one counts as real, and any under 50 cm⁻¹ is raised to that. Every site is taken to cover 0.2 nm², to match the calculated one, to ignore its neighbours and to trap each molecule that strikes it while it's empty. Desorption follows from that by detailed balance. “At once” marks a constant over kT/h, about 10¹³ s⁻¹, where this theory fails and no spread is given. A reaction's rate is how fast an unreacted site is converted for good, if that were its only reaction. A layer's group that leaves as a molecule counts as lost only once it's in the gas. The rate includes the wait for a molecule, so it can't exceed the collisions, and methods that all reach that limit may still differ on the barrier. Tunnelling, other conformers and a weakly bound molecule's free gliding are left out, so the spread isn't the whole error. These are single steps on an ideal face, and not rates of growth.", "celsius": [150, 250, 350, 450], "gas_pressure_Pa": 10, "log10_collisions_with_a_site_per_second": [5.3, 5.2, 5.2, 5.1], "the_whole_molecule": {"vibrations": "calculated", "entropy_of_adsorption_J_per_mol_K_at_250_C_and_1_bar": -116, "desorption": {"log10_rate_constant_per_second": {"r²SCAN+rVV10": ["at once", "at once", "at once", "at once"], "rev-vdW-DF2": ["at once", "at once", "at once", "at once"], "optB88-vdW": ["at once", "at once", "at once", "at once"]}}, "log10_share_of_sites_taken_if_it_did_not_react": {"r²SCAN+rVV10": [-9.4, -9.5, -9.6, -9.6], "rev-vdW-DF2": [-9.9, -9.9, -9.9, -9.9], "optB88-vdW": [-9.6, -9.7, -9.8, -9.8], "spread": [0.5, 0.4, 0.3, 0.3]}}, "reactions": [{"equation": "C₄H₄N* + H₂ → pyrrole + H*", "vibrations": "calculated", "over_its_transition_state_from_the_bound_molecule": {"log10_prefactor_per_second_at_250_C": 12.5, "arrhenius_activation_energy_eV_at_250_C": {"r²SCAN+rVV10": 0.88, "rev-vdW-DF2": 0.88, "optB88-vdW": 0.9}, "log10_rate_constant_per_second": {"r²SCAN+rVV10": [2.0, 4.0, 5.4, 6.3], "rev-vdW-DF2": [2.0, 4.0, 5.4, 6.3], "optB88-vdW": [1.7, 3.8, 5.2, 6.2], "spread": [0.3, 0.2, 0.2, 0.1]}}, "log10_reverse_rate_constant_per_second": {"r²SCAN+rVV10": [7.0, 8.2, 8.9, 9.5], "rev-vdW-DF2": [7.4, 8.5, 9.2, 9.7], "optB88-vdW": [7.6, 8.6, 9.3, 9.8], "spread": [0.6, 0.4, 0.4, 0.3]}, "desorption_of_its_by_product": {"log10_prefactor_per_second_at_250_C": 17.6, "arrhenius_activation_energy_eV_at_250_C": {"r²SCAN+rVV10": 0.77, "rev-vdW-DF2": 0.59, "optB88-vdW": 0.75}, "log10_rate_constant_per_second": {"r²SCAN+rVV10": [8.5, 10.3, 11.4, 12.2], "rev-vdW-DF2": [10.6, 12.0, 12.9, "at once"], "optB88-vdW": [8.7, 10.4, 11.5, 12.4], "spread": [2.1, 1.7, 1.5, null]}}, "log10_chance_that_a_colliding_molecule_reacts_before_it_leaves": {"r²SCAN+rVV10": [-12.6, -10.7, -9.4, -8.4], "rev-vdW-DF2": [-13.1, -11.1, -9.7, -8.7], "optB88-vdW": [-13.2, -11.2, -9.8, -8.8], "spread": [0.6, 0.5, 0.4, 0.4]}, "log10_rate_per_site_per_second": {"r²SCAN+rVV10": [-7.4, -5.5, -4.2, -3.3], "rev-vdW-DF2": [-7.9, -5.9, -4.6, -3.6], "optB88-vdW": [-8.0, -6.0, -4.6, -3.6], "spread": [0.6, 0.5, 0.4, 0.3]}}]}, "notes_on_the_results": {"doubts": ["The face has rearranged under the bound molecule, in that 1 of its Ti–C bonds parted. The binding includes that, and no barrier to it was searched for."]}, "run_times": ["r²SCAN+rVV10 relaxation, with the learned potential PET-MAD choosing the steps, 6 runs (215 to 225 atoms): 256 to 1,965 s each on 16 vCPUs (AMD EPYC, Intel Xeon).", "r²SCAN+rVV10 single point, with a search for lower electronic states, 9 runs (215 to 225 atoms): 1,170 to 3,764 s each on 16 vCPUs (AMD EPYC, Intel Xeon).", "r²SCAN+rVV10 relaxation of a molecule in the DFT code, with the learned potential PET-MAD choosing the steps, 2 runs (2 to 10 atoms): 15 to 48 s each on 8 vCPUs (AMD EPYC, Intel Xeon).", "r²SCAN+rVV10 single point of a molecule in the DFT code, with a search for lower electronic states, 2 runs (2 to 10 atoms): 15 to 56 s each on 8 vCPUs (AMD EPYC, Intel Xeon).", "search for the step's paths with the learned potential PET-MAD and D3(BJ) (225 atoms): 6,605 s on 32 vCPUs (AMD EPYC).", "r²SCAN+rVV10 search for saddles and their ends in the DFT code, with the learned potential PET-MAD choosing the steps (225 atoms): 6,422 s on 16 vCPUs (Intel Xeon).", "anneals by molecular dynamics, and relaxations with a learned potential, and not DFT (215 atoms): 72 s on one shared H100.", "rev-vdW-DF2 single point of a molecule in the DFT code, with a search for lower electronic states, 2 runs (2 to 10 atoms): 9 to 32 s each on 8 vCPUs (AMD EPYC, Intel Xeon).", "optB88-vdW single point of a molecule in the DFT code, with a search for lower electronic states, 2 runs (2 to 10 atoms): 10 to 35 s each on 8 vCPUs (AMD EPYC, Intel Xeon).", "RPBE single point of a molecule in the DFT code, with a search for lower electronic states, 2 runs (2 to 10 atoms): 5 to 18 s each on 8 vCPUs (AMD EPYC, Intel Xeon).", "rev-vdW-DF2 single point, with a search for lower electronic states (223 atoms): 1,393 s on 16 vCPUs (Intel Xeon).", "optB88-vdW single point, with a search for lower electronic states (223 atoms): 975 s on 16 vCPUs (Intel Xeon).", "RPBE single point, with a search for lower electronic states (223 atoms): 909 s on 16 vCPUs (Intel Xeon).", "rev-vdW-DF2 single points on 4 structures in the DFT code, with a search for lower electronic states (225 atoms): 4,907 s on 16 vCPUs (Intel Xeon).", "optB88-vdW single points on 4 structures in the DFT code, with a search for lower electronic states (225 atoms): 5,669 s on 16 vCPUs (Intel Xeon).", "RPBE single points on 4 structures in the DFT code, with a search for lower electronic states (225 atoms): 3,518 s on 16 vCPUs (Intel Xeon).", "r²SCAN+rVV10 force constants by finite differences in the DFT code, 6 runs (215 to 225 atoms): 919 to 10,692 s each on 16 vCPUs (AMD EPYC, Intel Xeon).", "r²SCAN+rVV10 force constants by finite differences in the DFT code, 2 runs (2 to 10 atoms): 29 to 867 s each on 8 vCPUs (AMD EPYC, Intel Xeon)."]}